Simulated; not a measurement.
{"formula": "MgPt2Zn2", "space_group": "C2/m", "property": "orbital make-up of the electronic states", "method": {"name": "r²SCAN, with Löwdin's projections of the states", "program": "our DFT code", "known_error": "In our tests on 61 crystals, our DFT code and VASP agreed within 0.05 eV on a centre and 1 point on a share nine times in ten, but another choice of orbitals often changes a share by 10 to 60% of itself, and typically moves a centre by 0.1 eV, or by 0.3 for an early metal's d and 0.7 for a metal's p."}, "notes": ["Our DFT code projects the states on free atoms' orbitals, made orthogonal by Löwdin's method, and our own script averages over energy, so counts and shares are approximate.", "A shell's centre is the mean energy of the middle 80% of its filled states, over all its element's atoms, and its marks are the means around their 10% and 90% points. Its count includes its share of the bonds, so a formally empty shell has one too.", "In our tests against measurement (in arXiv:1505.05245 and arXiv:2007.11150), r²SCAN put the d states of Zn and Cd 1.6 to 3.2 eV too high.", "Energies are from the Fermi level, and states are counted down to −12 eV, or −17 for Zn 3d. A shell may have gaps between its marks, so its centre is a mean and needn't be a level. Weight in a distant band can pull a mark far out, and the centre too.", "Densities of states are of both spins, and are converged to about 5%, except beside narrow peaks and in dips. Those at the Fermi level are averaged over about 0.1 eV, so beside a steep edge they take in its tail.", "These states are calculated without spin–orbit coupling, which would split Pt 5d."], "caution": "Some of these results are doubtful; see the notes after them.", "values": {"filled_shells": {"Pt 5d": {"electrons_per_atom": 9.4, "centre_eV": -3.32, "lower_mark_eV": -5.5, "upper_mark_eV": -1.6}, "Zn 3d": {"electrons_per_atom": 10.0, "centre_eV": -7.5, "lower_mark_eV": -7.9, "upper_mark_eV": -6.8}}, "states_at_the_fermi_level_per_eV_per_atom": 0.32, "mean_states_per_eV_per_atom_in_ranges_from_the_fermi_level": {"−1.5 to 0 eV": 0.37, "−0.3 to 0 eV": 0.32, "0 to 0.3 eV": 0.32, "0 to 1.5 eV": 0.25}, "shares_at_the_fermi_level_percent": {"Pt 5d": 29, "Zn 3d": 1, "the rest": 70}, "states_at_the_fermi_level_per_eV_per_atom_of_its_element": {"Pt 5d": 0.23, "Zn 3d": 0.008}}, "structure": {"cell": {"a": 8.52, "b": 3.991, "c": 6.127, "beta": 134.63}, "sites": [["Mg", "2a", 0, 0, 0], ["Pt", "4i", 0.2148, 0, 0.7901], ["Zn", "4i", 0.4207, 0, 0.6131]], "relaxed_in": "r²SCAN", "starting_structure": "a calculated one from the Alexandria database"}, "ground_state": {"method": "r²SCAN", "program": "our DFT code", "energy_above_hull_meV_per_atom": 66, "magnetic_order": "none"}, "notes_on_the_results": {"notes": ["Within 1.5 eV of the Fermi level the density of states, per eV and atom and averaged over about 0.1 eV, is highest (0.68) at the lower end of that range. Within 1.5 eV of the Fermi level it is lowest (0.18) at the upper end of that range.", "The rest of the states lies in shells that aren't named, such as most elements' outer s, or in no orbital, as between the atoms. At the Fermi level it is so large that the named shells are a poor description. Most metals' empty p shells aren't projected on, so their neighbours' counts and shares take in part of that weight."]}, "run_times": {"this_property": ["Our DFT code, r²SCAN single point with density of states (5 atoms, 11×11×11 k-mesh, 20×20×20 k-mesh for the density of states): 51 s on 16 vCPUs (Intel Xeon)."]}}